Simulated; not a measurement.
{"property": "core-level binding energies and their shifts (XPS)", "surface": "bare Co(0001)", "species": "CoCp(CO)2 (dicarbonyl(cyclopentadienyl)cobalt), adsorbed whole. Its Co is bonded to 2 Co of the surface; 2 of its C are each bonded to 3 Co of the surface; 2 of its O are each bonded to 1 Co of the surface.", "structure_from": "r²SCAN+rVV10 in our DFT code relaxed it, after a search with a learned potential. It's the lowest structure found in which the adsorbate stays whole, and its reactions, which may lead lower, weren't searched for. In that functional it lies at -2.78 eV from the clean slab and the free adsorbate.", "series": ["Core levels after adsorption of compounds of Co on bare Co(0001), changing the ligands", "Core levels after adsorption of CoCp(CO)2 on the close-packed faces of bare metals, changing the metal", "Core levels after adsorption of CoCp(CO)2 on the metals, nitrides and oxides that meet in selective deposition, changing the surface"], "slab": "The slab was cut from the bulk crystal, with 4 atomic layers. The lowest 2 are held at the bulk's places. Here its cell has 65 Co, 7 C, 5 H and 2 O in all, on 0.84 nm², which makes 1.19 of the added species per nm².", "definition": "A binding energy is the energy that takes one electron out of that atom's core shell, with the other electrons relaxed and the nuclei held, as in the main line of an X-ray photoelectron spectrum (XPS). It counts from the Fermi level. For a shift from a gas, the clean face's work function is added. A shift is this line less the other, so that a positive one is a higher binding energy. Its initial-state part is the change in the depth of the shell's Kohn–Sham level without a hole, and its final-state part is the rest, which is negative where the hole is better screened. Satellites, multiplets and vibrations are left out.", "method": "Plane-wave PAW DFT in VASP 6.6.1, in r²SCAN, RPBE and PBEsol, all on that one structure, with a cutoff of 450 eV, real-space projectors, Gaussian smearing of 0.15 eV, a shifted 3×3 mesh, and the Coulomb kernel cut off across the vacuum. The PAW files are Co, C, H and O. Each energy is the difference of two self-consistent total energies, with and without the hole (ΔSCF). The hole is spherical and has no spin, and the rest of the core is frozen. The runs are spin-polarised, with a free moment. The electron goes to the Fermi level. Our own classical correction, for a charge and its mirror image with the calculated dipole, takes out the repulsion of the hole's periodic images. Charges are Bader's, from critic2, and count the hole's own. They're only a rough guide to a shift, since a hole makes its atom's basin swell, and the border between two atoms of one element moves easily. So a species' gain of Bader electrons overstates what the hole draws from the slab, most of all where its atom is bonded to the surface. A bond here is a distance within about 0.4 Å of the sum of two covalent radii.", "scale": "The calculation gives only differences, so each functional is made to match one measured line of each element, which no shift depends on: Co 2p3/2 at 778.06 eV from the Fermi level in CoTe₂ (as given by Shelke et al., 2025); O 1s at 539.9 eV in H2O gas (as given by Ozaki et al., 2016); C 1s at 290.84 eV in CH4 gas (as given by Wang and Chong, 2025).", "known_errors": "Our lab check was on faces of metals, clean and with atoms or small molecules. r²SCAN missed 19 measured shifts of the substrate's own top atoms by 0.07 eV on average, or 20% of their mean size (RPBE by 0.06 eV and PBEsol by 0.06 eV), and by 0.1 at most, and had the right sign in 15 of the 15 of 0.2 eV or more. It missed 34 binding energies by 0.20 eV on average, or 0.05% (RPBE by 0.26 eV and PBEsol by 0.27 eV), and by 0.7 at most. In a change of those from one species or surface to another it missed by 0.29 eV, or 23% of the changes' mean size. That met our own marks. It had no case like this one, with such a species on this sort of substrate, so these values' errors may be larger. A transition metal's own line in a compound is less sure: r²SCAN missed 6 measured shifts of Ti, Cr, Fe and Co between gases by 0.45 eV on average, or 18% (HSE06 by 0.30 eV). The scale of Co is set in a metallic crystal, and carries over to other materials less well. On such scales r²SCAN's binding energies of gases were off from measurements by -0.1 to +0.1 eV for Sn, -1.2 to -0.3 eV for Ti, -1.1 to -0.3 eV for Cr, +0.3 to +0.4 eV for Fe and +0.2 to +0.9 eV for Co (at most 0.3%), and no other element was tested. A distance between such a line and another element's has that error too, and shifts between like compounds should be surer. On the molecules by which we chose the PAW files, r²SCAN's shifts differed on average from those of all-electron PySCF, whose whole core relaxes, by 0.04 eV for Co (5%; 2 molecules; 0.17 eV in the final-state part alone), 0.03 eV for O (2%; 8 molecules; 0.05 eV in the final-state part alone) and 0.05 eV for C (1%; 10 molecules; 0.03 eV in the final-state part alone). In tests on Al, Cu or Ru, a line moved by 0.02 eV on average and 0.07 at most with the holes twice as far apart, at the same coverage (6 holes, in PBEsol); by 0.01 eV on average and 0.02 at most with a finer k-mesh (6 holes, in PBEsol); by 0.04 eV on average and 0.14 at most with a cutoff of 600 eV and exact projectors (6 holes, in r²SCAN). At the top of a tall species the holes' distance moved one by 0.11 eV. No thicker slab of a metal was tested. No shift of a surface species from a free molecule was checked against measurements, and such a one also has the error of the face's vacuum level. The lines are for this coverage, and include the field of the species in the other cells. In three PBEsol tests outside metals, a quarter of the coverage moved a line by 0.14 to 0.37 eV, or 14 to 27% of the species' change to the vacuum level. A line also depends on its structure: bonds 0.02 Å shorter moved one molecule's Hf 4f by 0.22 eV.", "substrate": {"about": "Its own lines are of a hole in a supercell of 36 atoms of the bulk crystal, at the slab's calculated lattice. The scales' crystals have lattices of their own, so even a pure metal's line can differ a little from the one that sets its scale.", "binding_energy_eV": {"Co 2p3/2": {"r²SCAN": 778.42, "RPBE": 778.29, "PBEsol": 778.35}}, "clean_face's_work_function_eV": {"r²SCAN": 5.01, "RPBE": 4.78, "PBEsol": 5.1}, "work_function_with_the_species_in_r²SCAN_eV": 4.14}, "lines": [{"line": "Co 2p3/2", "atom": "Co1", "which_is": "Co in CoCp(CO)2, bonded to 7 C, and to 2 Co of the surface", "atoms_like_it_with_itself": 1, "bond_lengths_ang": {"C": "1.86 to 2.12", "surface Co": [2.48, 2.49]}, "height_over_the_clean_face's_outermost_heavy_atom_ang": 2.1, "binding_energy_eV": {"r²SCAN": 779.1, "RPBE": 779.11, "PBEsol": 779.14}, "shifts": [{"from": "the substrate's own line", "eV": {"r²SCAN": 0.68, "RPBE": 0.82, "PBEsol": 0.79}, "initial-state_part_in_r²SCAN_eV": 0.14, "final-state_part_in_r²SCAN_eV": 0.54}, {"from": "free CoCp(CO)2's Co bonded to 7 C", "eV": {"r²SCAN": -2.36, "RPBE": -2.44, "PBEsol": -2.19}, "initial-state_part_in_r²SCAN_eV": 0.78, "final-state_part_in_r²SCAN_eV": -3.14}], "in_r²SCAN": {"bader_charge_without_and_with_the_hole_e": [0.54, 0.41], "species'_gain_of_bader_electrons_with_the_hole": 0.98, "moment_without_and_with_the_hole_muB": [0.27, 0.16], "correction_for_the_hole's_images_already_included_eV": 0.0}}, {"line": "O 1s", "atom": "O2", "which_is": "O in CoCp(CO)2, bonded to C, and to Co of the surface", "atoms_like_it_with_itself": 2, "bond_lengths_ang": {"C": [1.23], "surface Co": [2.14]}, "height_over_the_clean_face's_outermost_heavy_atom_ang": 2.1, "binding_energy_eV": {"r²SCAN": 530.77, "RPBE": 530.79, "PBEsol": 530.92}, "shifts": [{"from": "free CoCp(CO)2's O bonded to C", "eV": {"r²SCAN": -3.24, "RPBE": -3.29, "PBEsol": -3.06}, "initial-state_part_in_r²SCAN_eV": 0.02, "final-state_part_in_r²SCAN_eV": -3.26}], "in_r²SCAN": {"bader_charge_without_and_with_the_hole_e": [-1.15, -0.77], "species'_gain_of_bader_electrons_with_the_hole": 0.86, "correction_for_the_hole's_images_already_included_eV": 0.0}}, {"line": "C 1s", "atom": "C3", "which_is": "C in CoCp(CO)2, bonded to O and Co, and to 3 Co of the surface", "atoms_like_it_with_itself": 2, "bond_lengths_ang": {"O": [1.23], "Co": [1.86], "surface Co": [2.02, 2.04, 2.04]}, "height_over_the_clean_face's_outermost_heavy_atom_ang": 1.6, "binding_energy_eV": {"r²SCAN": 285.38, "RPBE": 285.38, "PBEsol": 285.59}, "shifts": [{"from": "free CoCp(CO)2's C bonded to O and Co", "eV": {"r²SCAN": -2.43, "RPBE": -2.38, "PBEsol": -2.18}, "initial-state_part_in_r²SCAN_eV": 0.82, "final-state_part_in_r²SCAN_eV": -3.25}], "in_r²SCAN": {"bader_charge_without_and_with_the_hole_e": [0.43, -0.28], "species'_gain_of_bader_electrons_with_the_hole": 1.07, "correction_for_the_hole's_images_already_included_eV": 0.0}}, {"line": "C 1s", "atom": "C4", "which_is": "C in CoCp(CO)2, bonded to H, 2 C and Co", "atoms_like_it_with_itself": 5, "bond_lengths_ang": {"H": [1.08], "C": [1.42, 1.43], "Co": [2.09]}, "height_over_the_clean_face's_outermost_heavy_atom_ang": 3.4, "binding_energy_eV": {"r²SCAN": 284.41, "RPBE": 284.44, "PBEsol": 284.51}, "shifts": [{"from": "free CoCp(CO)2's C bonded to H, 2 C and Co", "eV": {"r²SCAN": -1.48, "RPBE": -1.58, "PBEsol": -1.4}, "initial-state_part_in_r²SCAN_eV": 0.85, "final-state_part_in_r²SCAN_eV": -2.33}], "in_r²SCAN": {"bader_charge_without_and_with_the_hole_e": [-0.13, -1.25], "species'_gain_of_bader_electrons_with_the_hole": 0.77, "range_of_the_like_atoms'_initial-state_shifts_from_this_one_eV": [-0.06, 0.01], "correction_for_the_hole's_images_already_included_eV": -0.03}}, {"line": "Co 2p3/2", "atom": "Co5", "which_is": "surface Co bonded to 9 Co, and to C and O of the species", "atoms_like_it_with_itself": 2, "bond_lengths_ang": {"Co": "2.41 to 2.52", "species C": [2.04], "species O": [2.15]}, "height_over_the_clean_face's_outermost_heavy_atom_ang": 0.0, "doubt": "The atom has a moment, so its measured line is split by the hole's spin, and this is only about the mean of those parts.", "binding_energy_eV": {"r²SCAN": 778.4, "RPBE": 778.21, "PBEsol": 778.26}, "shifts": [{"from": "the substrate's own line", "eV": {"r²SCAN": -0.02, "RPBE": -0.08, "PBEsol": -0.09}, "initial-state_part_in_r²SCAN_eV": -0.09, "final-state_part_in_r²SCAN_eV": 0.07}], "in_r²SCAN": {"bader_charge_without_and_with_the_hole_e": [0.16, 0.04], "moment_without_and_with_the_hole_muB": [1.71, 0.44], "correction_for_the_hole's_images_already_included_eV": 0.0}}, {"line": "Co 2p3/2", "atom": "Co6", "which_is": "surface Co bonded to 9 Co, and to 2 C of the species", "atoms_like_it_with_itself": 1, "bond_lengths_ang": {"Co": "2.50 to 2.64", "species C": [2.02, 2.05]}, "height_over_the_clean_face's_outermost_heavy_atom_ang": 0.3, "doubt": "The atom has a moment, so its measured line is split by the hole's spin, and this is only about the mean of those parts.", "binding_energy_eV": {"r²SCAN": 778.31, "RPBE": 778.16, "PBEsol": 778.2}, "shifts": [{"from": "the substrate's own line", "eV": {"r²SCAN": -0.11, "RPBE": -0.13, "PBEsol": -0.15}, "initial-state_part_in_r²SCAN_eV": -0.17, "final-state_part_in_r²SCAN_eV": 0.06}], "in_r²SCAN": {"bader_charge_without_and_with_the_hole_e": [0.2, 0.09], "moment_without_and_with_the_hole_muB": [1.47, 0.24], "correction_for_the_hole's_images_already_included_eV": 0.0}}, {"line": "Co 2p3/2", "atom": "Co7", "which_is": "surface Co bonded to 9 Co, and to C and Co of the species", "atoms_like_it_with_itself": 2, "bond_lengths_ang": {"Co": "2.41 to 2.57", "species C": [2.02], "species Co": [2.49]}, "height_over_the_clean_face's_outermost_heavy_atom_ang": 0.0, "doubt": "The atom has a moment, so its measured line is split by the hole's spin, and this is only about the mean of those parts.", "binding_energy_eV": {"r²SCAN": 778.35, "RPBE": 778.24, "PBEsol": 778.29}, "shifts": [{"from": "the substrate's own line", "eV": {"r²SCAN": -0.07, "RPBE": -0.05, "PBEsol": -0.06}, "initial-state_part_in_r²SCAN_eV": -0.14, "final-state_part_in_r²SCAN_eV": 0.07}], "in_r²SCAN": {"bader_charge_without_and_with_the_hole_e": [0.06, -0.05], "moment_without_and_with_the_hole_muB": [1.61, 0.38], "correction_for_the_hole's_images_already_included_eV": 0.0}}], "agreement_of_the_functionals": {"shifts_whose_sign_they_agree_on": 6, "shifts_whose_sign_they_disagree_on": 0, "other_shifts_within_0.1_eV_of_zero_in_one_or_more": 2, "their_mean_span": "0.15 eV, or 11% of the shifts' mean size"}, "clean_face's_top_atoms'_binding_energies_in_r²SCAN_eV": ["Co bonded to 9 Co, 0.0 Å deep: 778.28", "Co bonded to 12 Co, 1.9 Å deep: 778.47"], "structure": {"about": "In Å, with z along the outward normal. The atoms with lines are numbered, and the rest of the species and the slab's nearest atoms follow.", "cell_ang": [[9.853, 0.0, 0.0], [-4.927, 8.533, 0.0], [0.0, 0.0, 21.0]], "atoms": ["Co1 0.00 0.00 0.00", "O2 -0.17 -2.84 -0.01", "C3 -0.21 -1.75 -0.60", "C4 0.47 1.58 1.29", "Co5 -2.89 1.23 -2.11", "Co6 -1.59 -0.91 -1.82", "Co7 -0.39 1.26 -2.11", "C 1.68 0.95 0.88", "C -0.33 0.60 1.97", "C 0.38 -0.62 1.96", "C 1.61 -0.41 1.27", "H 2.50 1.43 0.37", "H 0.19 2.60 1.10", "H -1.32 0.77 2.37", "H 0.02 -1.56 2.34", "H 2.36 -1.17 1.06", "C -1.62 0.73 -0.60", "O -2.53 1.30 0.01", "Co -0.39 -3.10 -2.12", "Co 0.90 -0.96 -2.11", "Co -2.83 -0.22 -4.04", "Co -4.09 1.91 -4.09", "Co 0.83 1.91 -4.08", "Co -0.40 -0.22 -4.02", "Co -1.63 1.91 -4.08", "Co 0.84 3.35 -2.18", "Co -4.09 3.34 -2.20", "Co 2.04 1.18 -2.12", "Co -5.34 1.19 -2.18", "Co -1.61 3.38 -2.19", "Co -4.07 -0.95 -2.17", "Co -2.86 -3.04 -2.17", "Co -1.62 -2.32 -4.04", "Co -2.81 5.46 -2.19", "Co 3.28 3.33 -2.18", "Co -6.53 -0.93 -2.18", "Co -0.40 4.05 -4.10", "Co -5.32 -0.22 -4.09", "Co -2.87 4.05 -4.11", "Co -7.79 -0.21 -4.08"]}, "run_times": ["the ground state of a slab in VASP, in PBEsol and then RPBE and then r²SCAN (79 atoms): 4,235 s on 16 vCPUs (AMD EPYC).", "a core hole of a slab in VASP, in PBEsol and then RPBE and then r²SCAN, 7 runs (79 atoms): 5,954 to 8,105 s each on 16 vCPUs (AMD EPYC, Intel Xeon)."]}